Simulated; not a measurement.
{"formula": "CuOsF6", "space_group": "P-31c", "property": "band gap", "method": {"name": "HSE06, without phonons or spin–orbit coupling", "program": "dft", "known_error": "In our tests on 44 magnetic insulators of 3d metals, HSE06 missed the measured gap, mostly an edge of absorption, by 0.7 eV on average, and was usually too wide."}, "notes": ["The least direct gap is taken within one spin.", "HSE06's band edges were sought on its k-mesh, at points where the ground state's bands lie at or near their edges, and where its own levels pointed to a narrower gap. So a place that symmetry doesn't fix is usually taken from those bands, and is only rough.", "HSE06 with spin–orbit coupling isn't set up here for magnets.", "Spin–orbit coupling, which is left out, may change this gap.", "Coordinates of k are in the reciprocal axes of the conventional cell.", "The remaining notes are on the crystal's structure and ground state.", "The magnetic orders were compared without spin–orbit coupling, which is strong on Os, and can change which is lowest.", "r²SCAN can choose the wrong magnetic order, or give one to a crystal that really has none."], "caution": "The crystal's structure or ground state is in some doubt; see the notes after the results.", "structure": {"cell": {"a": 4.947, "c": 9.441}, "sites": [["Cu", "2c", "1/3", "2/3", 0.25], ["Os", "2b", 0, 0, 0], ["F", "12i", 0.0073, 0.3178, 0.1193]], "relaxed_in": "r²SCAN", "starting_structure": "a calculated one from the Alexandria database"}, "values": {"band_gap_eV": 0.48, "gap_type": "indirect, but nearly direct", "valence_top_at": "near k = (0.67, −0.33, 0.29)", "conduction_bottom_at": "M", "least_direct_gap_eV": 0.5, "least_direct_gap_at": "M", "band_gap_with_spin_orbit_eV": null}, "ground_state": {"method": "r²SCAN", "program": "dft", "energy_above_hull_meV_per_atom": 16, "band_gap_eV": 0.07, "band_gap_with_spin_orbit_eV": 0.0, "magnetic_order": "ferromagnetic"}, "notes_on_the_results": {"notes": ["Both edges belong to the minority spin.", "The remaining notes are on the crystal's structure and ground state.", "Another structure of this formula, one from Alexandria in space group R-3, lies 6 meV per atom below the crystal.", "The Cu and Os ions lie on a symmetry axis and, by a rough count from the net moment, may have their d level partly filled, and no run started from a Jahn–Teller distortion that alternates from ion to ion. So r²SCAN could have missed a gap that needs such a distortion, or an order of the orbitals or charges."]}, "run_times": {"this_property": ["HSE06 single point with band energies, 3 runs (16 atoms, 48 k-points, bands at 6 k-points, spin-polarised): 88 s to 2.5 min each on 16 vCPUs (Intel Xeon), summing to 5.7 min.", "PBEsol+U single point, 6 runs (16 atoms, 18 k-points, spin-polarised): 6 to 11 s each on 4 vCPUs (Intel Xeon), summing to 55 s.", "PBEsol+U search for the lowest filling of the orbitals (16 atoms, 18 k-points, spin-polarised, light settings): 73 s on 4 vCPUs (Intel Xeon).", "Together these used 99 vCPU-minutes."]}}